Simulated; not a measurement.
{"formula": "LiTlPu2O8", "space_group": "Cmmm", "property": "relaxed structure and formation energy", "method": {"name": "r²SCAN", "program": "dft", "known_error": "On compounds of Pa to Cm in our tests, with or without rVV10, it missed over 50 measured formation enthalpies by 0.07 to 0.08 eV per atom and 147 volumes by 2.2% on average."}, "notes": ["A learned potential took the relaxation's first steps, and DFT finished it. No distortion of lower symmetry was looked for, except any that an order of spins or orbitals brings, so the crystal may be unstable against one.", "The values with spin–orbit coupling rest on a further run, with no atom moved and the spins started along c. All the others leave it out. With Pa to Cm we haven't tested the coupling's effect on the formation energy against measurement, and it can differ much between functionals and between programs.", "The hull is built from a list of measured and predicted phases of these elements, in the same method. Most of those were relaxed by a learned potential and then loosely by DFT, which in a few left the potential's cell as it was.", "In our tests the cohesive energies of Th to Cm missed by up to 1 eV per atom.", "Without spin–orbit coupling, which lowers free atoms of Tl, Pb, Bi and Po, the cohesive energy is too high.", "The density takes Pu's mass number as 244.", "A label such as O1 counts that element's sites, in the structure's order.", "The formation energy is relative to bcc Li, hcp Tl, distorted δ-Pu (not its usual form, antiferromagnetic in r²SCAN, unlike the real metal) and O₂ molecules.", "Our list of phases has no other structure of this formula, so none was compared.", "A partly filled 5f shell has several states in r²SCAN, and a calculation can end in one that is up to 0.1 eV per atom above the lowest, with another gap and another ranking of the magnetic orders.", "The moments on plutonium are the spins alone, without the orbital moment, which opposes the spin and is usually as large or larger. The real moments on plutonium, and their order, may be quite different, or they may vanish.", "Plutonium has no stable isotope, so this crystal is radioactive.", "Its gap is called direct or indirect in the zone of the magnetic cell, which is twice as large as the crystal's primitive cell and folds its bands. r²SCAN puts the filled 5f levels of plutonium too high and the empty ones too low, so the real gap may be much wider than r²SCAN's, as it was by 1.5 to 2 eV in our tests of three dioxides.", "r²SCAN can choose the wrong magnetic order, or give one to a crystal that really has none."], "caution": "Some of these results are doubtful; see the notes after them.", "values": {"formation_energy_eV_per_atom": -2.184, "energy_above_hull_meV_per_atom": 69, "cohesive_energy_eV_per_atom": 4.92, "band_gap_eV": 0.75, "gap_is_direct": false, "least_direct_gap_eV": 0.85, "density_g_per_cm3": 8.55, "volume_Å3_per_atom": 13.39, "magnetic_order": "antiferromagnetic", "kind_of_order_is_decided_in_this_method": false, "net_moment_μB_per_formula_unit": 0.0, "formation_energy_with_spin_orbit_eV_per_atom": -2.247, "band_gap_with_spin_orbit_eV": 0.68, "dimensions_of_bonding": 3, "is_polar": false, "nearest_neighbours_Å": {"Pu–O": 1.86, "Tl–O": 2.04, "Li–O": 2.06}, "neighbours": {"Li": "6 O (2 at 2.06 and 4 at 2.27 Å) [LiO₆ octahedron, uneven bonds, angles 83 to 97°]", "Tl": "6 O (2 at 2.04 and 4 at 2.41 Å, the nearest two 180° apart)", "Pu": "6 O (2 at 1.86, 2 at 2.12 and 2 at 2.30 Å, the nearest two 180° apart) [PuO₆ octahedron, uneven bonds, angles 69 to 109°]", "O1": "1 Li at 2.06 Å and 2 Pu at 2.12 Å", "O2": "1 Tl at 2.04 Å and 2 Pu at 2.30 Å", "O3": "1 Pu at 1.86 Å, 1 Li at 2.27 Å and 1 Tl at 2.41 Å"}, "shortest_distances_of_other_pairs_Å": {"Pu–Pu": 3.38, "Li–Tl": 3.59, "Li–Pu": 3.74, "Tl–Pu": 3.84}, "lowest_mixture_of_other_formulas": [{"formula": "PuO2", "space_group": "Fm-3m", "share_of_atoms": 0.375, "formation_energy_eV_per_atom": -3.581, "structure_is_from": "the Materials Project"}, {"formula": "Li2PuO4", "space_group": "Pnma", "share_of_atoms": 0.292, "formation_energy_eV_per_atom": -2.549, "structure_is_by_analogy": true}, {"formula": "Tl2O3", "space_group": "Ia-3", "share_of_atoms": 0.208, "formation_energy_eV_per_atom": -0.783, "structure_is_from": "the Materials Project"}, {"formula": "O2", "space_group": "C2/m", "share_of_atoms": 0.125, "formation_energy_eV_per_atom": -0.028, "structure_is_from": "the Materials Project"}], "energy_above_that_mixture_meV_per_atom": 69}, "structure": {"cell": {"a": 6.715, "b": 6.672, "c": 7.175}, "sites": [["Li", "2a", 0, 0, 0], ["Tl", "2d", 0, 0, 0.5], ["Pu", "4l", 0, 0.5, 0.2359], ["O", "4i", 0, 0.3081, 0], ["O", "4j", 0, 0.3056, 0.5], ["O", "8o", 0.2235, 0, 0.2365]], "relaxed_in": "r²SCAN", "before_relaxation": {"source": "a calculated one from the Alexandria database", "space_group": "Cmmm", "cell": {"a": 6.828, "b": 6.999, "c": 6.971}, "sites": [["Li", "2a", 0, 0, 0], ["Tl", "2d", 0, 0, 0.5], ["Pu", "4l", 0, 0.5, 0.2422], ["O", "4i", 0, 0.3173, 0], ["O", "4j", 0, 0.3128, 0.5], ["O", "8o", 0.2183, 0, 0.2411]]}}, "notes_on_the_results": {"notes": ["Through its 6 O, Li shares edges with 2 Tl, and corners with 8 Pu. Through its 6 O, Tl shares edges with 2 Li, and corners with 8 Pu. Through its 6 O, Pu shares edges with 2 Pu, and corners with 4 Li and 4 Tl.", "The magnetic order is undecided, since the lowest states are too close to rank with confidence.", "The gap depends on the order: in r²SCAN and on the same k-points, another state, with a net moment of 4.0 μB per formula unit, has a gap that is 0.10 eV narrower.", "In its magnetic order, a distortion strains the crystal by up to 1.0% and shifts atoms by up to 0.08 Å, which is averaged out in the structure that is given.", "Spin–orbit coupling changes the gap by at most a third, and on average narrows the direct gaps by under a third of the least one, so the bands are taken not to be inverted by it."]}, "run_times": {"relaxation_and_ground_state": ["The learned potential PET-OMat, first guess at the structure, which DFT may not use (12 atoms): 13 s on 4 vCPUs (AMD EPYC).", "r²SCAN single point, 7 runs (12 atoms): from 27 s (72 k-points, spin-polarised) to 64 s (192 k-points, spin-polarised, light settings) on 4 vCPUs (Intel Xeon), summing to 4.3 min.", "r²SCAN single point, 32 runs (spin-polarised): from 13 s (24 atoms, 96 k-points, light settings) to 2.8 min (48 atoms, 48 k-points, light settings) on 16 vCPUs, summing to 27 min.", "r²SCAN relaxation, 2 runs (spin-polarised): 2.0 min (12 atoms, 256 k-points, 10 steps) and 2.2 min (24 atoms, 60 k-points, 9 steps) on 16 vCPUs (Intel Xeon).", "r²SCAN single point with band energies, 4 runs (24 atoms, spin-polarised): from 18 s (120 k-points, bands at 31 k-points) to 33 s (54 k-points, bands at 16 k-points) on 16 vCPUs, summing to 1.7 min.", "r²SCAN+SOC single point with band energies, 2 runs (24 atoms, 54 k-points): 2.5 min (bands at 16 k-points) and 18 min (with a search for the band edges over many further k-points) on 16 vCPUs.", "Together these used 15 vCPU-hours."]}}